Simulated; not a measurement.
{"formula": "Cr", "space_group": "Im-3m", "property": "dilute substitutional solute", "of": {"solute": "Zn"}, "method": {"name": "r²SCAN supercell, relaxed in a fixed cell and corrected for its strain", "program": "dft", "known_error": "In pure non-magnetic metals, plain r²SCAN missed 22 measured heats of solution by 0.13 eV on average and up to 0.5, 32 changes of volume by 0.6 Å³ and up to 3.8, with transition metals' the worst, and 18 bindings with a vacancy by 0.07 eV and up to 0.2, and all three heats at saturation were 0.3 to 0.7 eV too high; no magnet was checked in this functional."}, "notes": ["One atom of Zn took the place of one of Cr in an antiferromagnetic supercell of 64 atoms that repeats every 10.3 Å, and the atoms were relaxed in the fixed cell.", "No site between the atoms was calculated. Each relaxation kept its starting symmetry, so a lower form with less would have been missed. Zero-point motion and the entropy of vibrations are left out.", "The remaining notes are on the crystal's structure and ground state.", "r²SCAN can give a metal moments that are too large, or that the real one lacks, and can choose the wrong order.", "r²SCAN's large moments on Cr made several metals' volumes over 5% too large in our tests."], "caution": "The crystal's structure or ground state is in some doubt; see the notes after the results.", "values": {"replaces": "Cr", "heat_of_solution_from_its_element_eV": 0.45, "heat_of_solution_at_saturation_eV": 0.62, "change_of_volume_Å3_per_solute_atom": 3.9}, "structure": {"cell": {"a": 2.961}, "sites": [["Cr", "2a", 0, 0, 0]], "relaxed_in": "r²SCAN", "starting_structure": "a measured one from the Crystallography Open Database"}, "ground_state": {"method": "r²SCAN", "program": "dft", "energy_above_hull_meV_per_atom": 0, "magnetic_order": "antiferromagnetic"}, "notes_on_the_results": {"notes": ["Its heat of solution is 0.45 eV, counted from hcp Zn (space group P6_3/mmc). At saturation the heat is 0.62 eV, with a chemical potential, counted from the element at 0 K, of −0.17 eV for Zn, in equilibrium with solid CrZn₂ (structure by analogy). The higher that is, the less dissolves.", "Relaxing moves the nearest atoms: 14 Cr by 0.01 Å outwards on average. By the cell's stress and the host's bulk modulus, each atom of Zn would swell the crystal by 3.9 Å³, or 30% of a mean atom's volume. The Zn has next to no moment.", "The remaining notes are on the crystal's structure and ground state.", "Its volume ends 8% larger than in the measured structure from which it began, which is beyond the usual error.", "Learned potentials relaxed some other structures of this formula and put them higher, and DFT didn't calculate them, so one may still be lower."]}, "run_times": {"this_property": ["Choice of a supercell: 4 s on 16 vCPUs (AMD EPYC).", "r²SCAN single point, 3 runs (2 atoms, 6,912 k-points, spin-polarised): 6 to 7 s each on 4 vCPUs (AMD EPYC), summing to 19 s.", "r²SCAN single point (64 atoms, 6×6×6 k-mesh, spin-polarised): 87 s on 16 vCPUs (AMD EPYC).", "r²SCAN relaxation in a fixed cell, 2 runs (64 atoms, 3×3×3 k-mesh, spin-polarised): 29 s (3 steps) and 36 s (4 steps) on 16 vCPUs (AMD EPYC).", "Together these used 43 vCPU-minutes.", "Its runs, timed or not, include those on the perfect crystal, but not any shared ones behind its elements' energies and its competing phases."]}}